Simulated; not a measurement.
{"formula": "InGa2N3", "space_group": "Cmc2_1", "property": "point defect", "of": {"defect": "Si on Ga's site"}, "method": {"name": "HSE06 supercell at one k-point, with the atoms held where r²SCAN left them after a search in PBEsol, and corrected for its size", "program": "VASP 6.6.1, with our DFT code for the band gap and the permittivities, and pydefect 0.10.1 for the correction", "known_error": "Twenty donors' levels were 0.13 eV from measured ones on average, but the eight deeper than 0.1 eV were 0.3 off and the worst 1.2."}, "notes": ["Charges from +1 to −1 were calculated, in a supercell of 72 atoms whose images lie 9.9 Å apart. There, at one mean-value k-point, away from Γ, VASP relaxed ten defect structures with PBEsol, and then, with r²SCAN, the best at each charge that the defect held. A relaxation stops, often at its first step in the second functional, once it is predicted to gain under 4 meV more in the first or 8 meV in the second, and that gain is counted. One that runs out of steps may have up to 50 meV left. The size correction (after Kumagai and Oba) uses a static permittivity of 10.6 to 12.0 by axis.", "Only the nearest neighbours are listed, so longer bonds may be left out.", "A shallow level's depth isn't the hybrid's own, since the model takes its mass and permittivity from the study in r²SCAN.", "The remaining notes are on the crystal's structure and ground state.", "The gap in r²SCAN is typically 20 to 30% too narrow, by our tests."], "caution": "Some of these results are doubtful; see the notes after them.", "structure": {"cell": {"a": 9.919, "b": 5.72, "c": 5.335}, "sites": [["In", "4a", 0, 0.1751, 0], ["Ga", "8b", 0.1705, 0.3366, 0.4968], ["N", "4a", 0, 0.1926, 0.5935], ["N", "8b", 0.1804, 0.3467, 0.1304]], "relaxed_in": "r²SCAN", "starting_structure": "a calculated one from the Materials Project"}, "values": {"host_band_gap_eV": 2.16, "stable_charges": [1, 0], "further_charges_may_be_stable": true, "transition_levels": [{"charges": "+1/0", "above_valence_band_eV": 2.15, "below_conduction_band_eV": 0.02, "kind": "shallow donor"}]}, "ground_state": {"method": "r²SCAN", "program": "our DFT code", "energy_above_hull_meV_per_atom": 12, "magnetic_order": "none"}, "notes_on_the_results": {"notes": ["VASP then ran HSE06 on two of the defect's structures and on the perfect cell, with the atoms held. Those are the states that were stable in r²SCAN or might become so, and the hybrid hasn't tested any other charge. The valence-band top is the perfect cell's highest level, moved by r²SCAN's step from its k-point to the true top, and the gap of 2.2 eV is HSE06's by our DFT code.", "As the Fermi level rises through the gap, the defect's charge goes from +1 to 0. (+1/0) is shallow: no deeper state of its electron was found, and a hydrogen-like model with a calculated band mass of 0.15 free-electron masses binds it by roughly 0.016 eV. No negative state was found to be stable in the gap.", "Counting from the valence-band top, the study from r²SCAN's energies, in the same gap, has (+1/0) shallow, about 0.016 eV from the conduction-band bottom by a hydrogen-like model.", "At a charge of +1, it has 4 N at 1.78 Å, where Ga had 4 N at 1.95 Å.", "In HSE06 some of the charge is in a band at a charge of 0, so that state is left out.", "At a charge of −1 the extra electrons spread widely from each of the search's usual starting structures that settled in PBEsol, whose conduction band lies too low. So four distorted starting structures were relaxed again at a k-point where that band lies 0.89 eV higher. None gave a settled structure with those electrons localised in the gap. A DX centre isn't ruled out.", "These further numbers aren't settled. A state at a charge of 0 isn't counted, since some of the charge is in a band. If it is counted, then by HSE06's own states, at +1 and 0, (+1/0) lies 0.79 eV inside the conduction band. The energy of so spread an electron depends on the cell. At its one k-point, the perfect crystal's lowest empty level lies 1.16 eV above the conduction-band bottom, and the electron gains up to 0.14 eV by exchange with itself."]}, "run_times": {"this_property": ["Our DFT code, r²SCAN single point (12 atoms, 72 k-points): 5 s on 4 vCPUs (Intel Xeon 6975P-C).", "Our DFT code, HSE06 single point (12 atoms, 90 k-points): 46 s on 16 vCPUs (AMD EPYC).", "Our DFT code, r²SCAN single point with band energies (12 atoms, 150 k-points, bands at 4 k-points): 10 s on 4 vCPUs (AMD EPYC 9R45).", "Our DFT code, r²SCAN DFPT Γ-point phonons, permittivity and Born charges with their ground state (12 atoms, 144 k-points, 576-point k-mesh for the density and further k-points of its own for the field's response): 6.2 min on 4 vCPUs (AMD EPYC).", "pydefect, finite-size charge corrections, 10 runs: 1 to 4 s each on 4 vCPUs (AMD EPYC), summing to 27 s.", "Its runs, timed or not, include those on the perfect crystal, and the semilocal search for the defect's structures."]}}